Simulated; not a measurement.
{"formula": "Y3Co4Ga4", "space_group": "I-43m", "property": "magnetocrystalline anisotropy and orbital moments", "method": {"name": "r²SCAN with spin–orbit coupling, in the projected form, by second variation, summed by tetrahedra, without the spins' canting", "program": "dft", "known_error": "On 20 ferromagnetic metals in our tests, given their measured structures and orders, it had the measured easy direction for 16 and the anisotropy constant within a factor of two for 10, but another order can reverse its sign. r²SCAN has no unique form for spins that can tilt. On 60 random magnets with small cells, in the DFT code but with smearing, older PAW data and coarser k-meshes, the spin–orbit part in its multicollinear form, which we trust less, differed from the projected form's by a median of 21%, and had the other sign for 6."}, "notes": ["The anisotropy is for 0 K, and includes the dipolar energy. We haven't tested the orbital moments against measurements.", "The remaining notes are on the crystal's structure and ground state.", "r²SCAN puts the magnetic metals Cr, Fe and Co too low in energy beside many of their compounds, so one that has been made can seem unstable, most of all where that element is among its competing phases.", "r²SCAN can give a metal moments that are too large, or that the real one lacks, and can choose the wrong order."], "caution": "Some of these results are doubtful; see the notes after them.", "structure": {"cell": {"a": 7.276}, "sites": [["Y", "6b", 0, 0.5, 0.5], ["Co", "8c", 0.1203, 0.1203, 0.1203], ["Ga", "8c", 0.3021, 0.3021, 0.3021]], "relaxed_in": "r²SCAN", "starting_structure": "a calculated one from the Alexandria database"}, "values": {"anisotropy_constant_MJ_per_m3": 0.039, "anisotropy_energy_meV_per_magnetic_atom": 0.012, "easy_axis": "[101]", "hard_axis": "b", "direction_is_clear_of_the_k_point_error": false, "orbital_moments_μB": {"spins along [101]": {"Y": 0.006, "Co": 0.066}, "spins along [1 0 −1]": {"Y": -0.004, "Co": 0.065}}}, "ground_state": {"method": "r²SCAN", "program": "dft", "energy_above_hull_meV_per_atom": 78, "magnetic_order": "antiferromagnetic"}, "notes_on_the_results": {"notes": ["In the calculated order, spins are opposed in 2/3 of the Co–Co pairs at 2.48 Å. The real crystal's pattern can be another.", "Spin–orbit coupling is added to the collinear state by second variation. In r²SCAN the spin moments within atomic spheres are Co ±1.24 and ±1.01 μB.", "The easiest direction comes out as [101]. Spins along [1 0 −1] cost 0.0117 meV per magnetic atom more, and along b, the hardest, 0.1613. The barrier between the first two is K = 0.039 MJ/m³, to within about 0.030 from the k-points and how they are summed. K is too near its error, so which direction is easier isn't settled. The order has less symmetry than the crystal, and this is for the domain whose spins are reversed by the shortest step along [111] and kept by that along [1 1 −1].", "In meV per magnetic atom, the energy along [1 0 −1] less that along [101] is made of +0.0052 from spin–orbit coupling in second variation with smearing, +0.0046 from removing the smearing and +0.0018 from the dipolar fields between the atoms (without a sample's shape). Half the change in each element's spin–orbit energy is Y +0.0078, Co +0.0102, Ga −0.0119. That splits what two elements cause together equally between them, and would add up to the first part if second order were exact. The shares leave out what removing the smearing adds, so they are at best a rough guide to which element causes the anisotropy.", "Orbital moments are means over a site's atoms, projected on orthogonalised (Löwdin) atomic orbitals, in second variation, and positive where parallel to the atom's spin.", "The elements' parts nearly cancel, so second variation may be far off a self-consistent result.", "The dipolar part is summed over the spin density of the run without spin–orbit coupling. It leaves out each atom's field on itself, taking an atom to be all the points that lie nearest to it. With touching spheres as the atoms, it would be +0.0020 meV per magnetic atom, in place of +0.0018.", "In its projected form, r²SCAN sees the spin density only along the direction that is being tested, so a tilt of the spins away from that direction has no exchange field. Symmetry lets the spins cant when they lie along some of these directions. The projected form leaves out the energy of that canting, which can exceed the whole anisotropy, and reverse its sign.", "The finest k-mesh has 864 points. The directions' energies are summed on it by tetrahedra, which have no smearing but converge more slowly with the k-mesh. The density, the spin and orbital moments and the elements' shares have a Gaussian smearing of 0.1 eV. The PAW data and the cutoff, of 561 eV, are the defaults of the DFT code.", "The remaining notes are on the crystal's structure and ground state.", "In its magnetic order, a distortion strains the crystal by up to 1.1% and shifts atoms by up to 0.04 Å, which is averaged out in the structure that is given."]}, "run_times": {"this_property": ["r²SCAN single point (22 atoms, 108 k-points, spin-polarised): 2.7 min on 8 vCPUs (Intel Xeon).", "NumPy and SciPy, dipolar sum over the spin density: 23 s on 8 vCPUs (Intel Xeon).", "r²SCAN single point with force-theorem magnetic anisotropy, continued from the converged state (22 atoms, 108 k-points, 864-point k-mesh for the non-self-consistent bands, spin-polarised): 38 min on 8 vCPUs (Intel Xeon).", "Together these used 5.5 vCPU-hours."]}}